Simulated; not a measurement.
{"formula": "FePt2", "space_group": "Cmcm", "property": "Bader charges", "method": {"name": "r²SCAN, with Bader's analysis of the density", "program": "our DFT code", "known_error": "In our tests on over 100 crystals, our DFT code's and VASP's mean charges of an element differed by 0.01 e in the median, and by about 0.3 e at most, in perchlorates, where our DFT code's match a calculation with all the electrons."}, "notes": ["Sites are numbered by element in the order of the structure's list, and are given only where an element's atoms differ by 0.05 e or more.", "A Bader charge is not an oxidation state: in a salt it's usually smaller, and in an alloy it also counts how the atoms share the space.", "Our own script averages the atoms' charges, and gives any maximum of the density on a bond between two like atoms of a non-metal or metalloid to those atoms.", "Electrons between the atoms, as in an electride, count as an atom's unless the density has a maximum there.", "The values leave out spin–orbit coupling.", "The remaining notes are on the crystal's structure and ground state.", "r²SCAN puts the magnetic metals Cr, Fe and Co too low in energy beside many of their compounds, so one that has been made can seem unstable, most of all where that element is among its competing phases.", "r²SCAN can give a metal moments that are too large, or that the real one lacks, and can choose the wrong order."], "caution": "The crystal's structure or ground state is in some doubt; see the notes after the results.", "values": {"mean_charges_e": {"Fe": 0.92, "Pt": -0.46}, "charges_of_unlike_sites_e": {"Pt1": -0.58, "Pt2": -0.34}, "mean_basin_volumes_Å3": {"Fe": 9.8, "Pt": 16.9}}, "structure": {"cell": {"a": 2.773, "b": 13.908, "c": 4.516}, "sites": [["Fe", "4c", 0, 0.1047, 0.25], ["Pt", "4c", 0, 0.442, 0.25], ["Pt", "4c", 0, 0.7645, 0.25]], "relaxed_in": "r²SCAN", "starting_structure": "a calculated one from the Alexandria database"}, "ground_state": {"method": "r²SCAN", "program": "our DFT code", "energy_above_hull_meV_per_atom": 36, "magnetic_order": "ferromagnetic"}, "notes_on_the_results": {"notes": ["The remaining notes are on the crystal's structure and ground state.", "Another structure of this formula, one from Alexandria in space group I4/mmm, lies 32 meV per atom below the crystal."]}, "run_times": {"this_property": ["Our DFT code, r²SCAN single point with Bader charges (6 atoms, 1,080 k-points, spin-polarised): 96 s on 4 vCPUs (AMD EPYC)."]}}